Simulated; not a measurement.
{"material": "W(110) on Mo-ended Mo₂B(001) (CuAl₂ structure)", "family": "metal films on borides", "design": {"metal": "W(110)", "substrate": "Mo2B(001):Mo"}, "interface": "W(110) on Mo-ended Mo₂B(001) (CuAl₂ structure)", "metal_structure": "bcc", "model": "A clean film on a clean face, at 0 K. It is strained to a common cell with at least six of its atoms to a layer, and never to a smaller one or a multiple of that, even where the two lattices match, so it usually meets the face at many different sites. The work of adhesion is the work to part them, or twice the metal's surface energy if that is less. The contact angle follows from it by the Young–Dupré equation.", "method": "r²SCAN+rVV10 with PAW at 450 eV, in the DFT code. The learned potential PET-MAD searched for the face's reconstruction and the film's placing, and DFT relaxed the lowest that it found, with the ceramic's lower half held and the film's outer layers rigid. There is no dipole correction. Each material's crystal and surface energy, and an insulator's band edges, were calculated once beforehand, and aren't among this design's timed runs.", "check_against_measurements": {"summary": "The work of adhesion was compared with published wetting, mostly read at second hand (Samsonov 1973, Passerone 2006 and 2007, and others). Nearly all is of liquid drops, whose works were divided by 0.78, the median ratio of the liquids' measured tensions to the calculated surface energies. On 18 pairs, changes were 1.21 J/m² off, against 1.36 for predicting none. All 18 were calculated to wet fully, though 13 were measured at over 90°, perhaps on oxidised faces. Each value is then twice the metal's surface energy, whatever the substrate. With one disputed pair, Cu on TiB₂, the method is no better than predicting no change. The height is unchecked. Those pairs are all on TiB₂, ZrB₂ and HfB₂, so the other borides are unchecked, as are films of Sb, Bi and compounds.", "properties": {"work of adhesion": {"bar": "missed, with an error in a change of 1.21 J/m² where at most 0.45 was allowed, and 55% of signs right where 80% were needed", "least_change_taken_as_resolved": "1.3 J/m²"}}}, "warnings": ["This face's ending names its highest atoms, or an ionic crystal's highest cation, which needn't make up its whole outer plane."], "work_of_adhesion_J_per_m2": 6.05, "work_to_part_J_per_m2": 6.05, "work_to_part_before_sides_relax_J_per_m2": 6.31, "work_to_part_by_PET_MAD_J_per_m2": 5.47, "given_back_as_sides_relax_J_per_m2": {"film": 0.08, "ceramic": 0.18}, "contact_angle_degrees": 57, "metal_surface_energy_J_per_m2": 3.91, "ceramic_surface_energy_mean_of_both_faces_J_per_m2": 3.36, "first_layer_above_highest_ceramic_atom_angstrom": 2.27, "first_layer_to_nearest_ceramic_atom": {"W–Mo": {"least_angstrom": 2.59, "mean_angstrom": 2.7, "film_atoms": 9, "film_atoms_near_the_least": 9, "near_means_within_angstrom": 0.35}, "W–B": {"least_angstrom": 3.51, "mean_angstrom": 3.85, "film_atoms": 9, "film_atoms_near_the_least": 4, "near_means_within_angstrom": 0.35}}, "in_the_top_angstrom_of_a_cell_of_the_bare_face": "4 Mo and 1 B", "area_angstrom2": 61.2, "film_principal_strains": [0.01, -0.0478], "angle_as_laid_between_film_shortest_in_plane_bond_and_face_shortest_repeat_degrees": 26.6, "k_mesh": [3, 3, 1], "crystals": ["Mo₂B is indexed in I4/mcm, with a = 5.530 Å, c = 4.740 Å, as DFT relaxed it. It started from the Crystallography Open Database's entry 1511240, which PET-MAD relaxed first."], "structure_relaxed_by_PET_MAD": {"cell_angstrom": [[5.53, 5.53, 0.0], [-5.53, 5.53, 0.0], [0.0, 0.0, 27.945]], "elements": ["Mo", "Mo", "Mo", "Mo", "Mo", "Mo", "Mo", "Mo", "B", "B", "B", "B", "Mo", "Mo", "Mo", "Mo", "Mo", "Mo", "Mo", "Mo", "B", "B", "B", "B", "Mo", "Mo", "Mo", "Mo", "Mo", "Mo", "Mo", "Mo", "B", "B", "B", "B", "Mo", "Mo", "Mo", "Mo", "Mo", "Mo", "Mo", "Mo", "B", "B", "B", "B", "W", "W", "W", "W", "W", "W", "W", "W", "W", "W", "W", "W", "W", "W", "W", "W", "W", "W", "W", "W", "W", "W", "W", "W", "W", "W", "W", "W", "W", "W", "W", "W", "W", "W", "W", "W"], "positions_angstrom": [[-1.88, 4.523, 13.357], [3.753, 4.586, 13.277], [0.858, 9.256, 13.339], [1.076, 3.794, 13.266], [1.786, 6.496, 13.289], [-3.751, 6.478, 13.369], [-0.895, 1.875, 13.279], [-0.936, 7.228, 13.378], [2.744, 8.293, 12.146], [-2.723, 8.273, 12.202], [0.008, 0.01, 12.106], [-0.022, 5.52, 12.134], [0.93, 7.362, 10.953], [0.952, 1.849, 10.96], [3.696, 6.462, 10.949], [-1.844, 6.459, 10.957], [-0.932, 3.696, 10.946], [-0.933, 9.211, 10.951], [-3.691, 4.597, 10.96], [1.844, 4.605, 10.922], [-2.764, 2.765, 9.75], [2.77, 2.764, 9.719], [0.004, 0.001, 9.777], [-0.003, 5.532, 9.746], [-1.828, 4.593, 8.545], [3.703, 4.593, 8.545], [0.938, 9.233, 8.545], [0.938, 3.702, 8.545], [1.828, 6.468, 8.545], [-3.702, 6.468, 8.545], [-0.938, 1.828, 8.545], [-0.938, 7.358, 8.545], [-5.53, 5.53, 7.391], [0.0, 5.53, 7.391], [-2.765, 2.765, 7.383], [-2.765, 8.295, 7.383], [0.929, 7.368, 6.202], [0.929, 1.838, 6.202], [3.692, 6.459, 6.202], [-1.838, 6.459, 6.202], [-0.929, 3.692, 6.202], [-0.929, 9.222, 6.202], [-3.692, 4.601, 6.202], [1.838, 4.601, 6.202], [-2.765, 2.765, 5.5], [-2.765, 8.295, 5.5], [-5.53, 5.53, 5.506], [0.0, 5.53, 5.506], [1.239, 13.852, 15.67], [0.026, 11.426, 15.607], [4.404, 14.548, 15.687], [-0.52, 15.765, 15.624], [-1.851, 13.279, 15.667], [2.481, 16.317, 15.65], [3.172, 12.095, 15.683], [-3.582, 15.207, 15.674], [0.691, 18.257, 15.686], [2.824, 14.222, 17.954], [1.599, 11.764, 17.941], [0.378, 9.317, 17.951], [0.984, 16.06, 17.932], [-0.251, 13.596, 17.931], [-1.472, 11.143, 17.943], [-0.852, 17.917, 17.948], [-2.073, 15.461, 17.938], [-3.31, 12.993, 17.942], [1.293, 13.917, 20.21], [0.064, 11.459, 20.21], [4.366, 14.531, 20.21], [-0.55, 15.76, 20.21], [-1.779, 13.302, 20.21], [2.522, 16.375, 20.21], [3.137, 12.073, 20.21], [-3.622, 15.146, 20.21], [0.679, 18.218, 20.21], [2.83, 14.224, 22.445], [1.601, 11.766, 22.445], [0.372, 9.308, 22.445], [0.986, 16.067, 22.445], [-0.243, 13.609, 22.445], [-1.472, 11.152, 22.445], [-0.857, 17.911, 22.445], [-2.086, 15.453, 22.445], [-3.315, 12.995, 22.445]]}, "structure_relaxed_by_DFT": {"cell_angstrom": [[5.53, 5.53, 0.0], [-5.53, 5.53, 0.0], [0.0, 0.0, 27.945]], "elements": ["Mo", "Mo", "Mo", "Mo", "Mo", "Mo", "Mo", "Mo", "B", "B", "B", "B", "Mo", "Mo", "Mo", "Mo", "Mo", "Mo", "Mo", "Mo", "B", "B", "B", "B", "Mo", "Mo", "Mo", "Mo", "Mo", "Mo", "Mo", "Mo", "B", "B", "B", "B", "Mo", "Mo", "Mo", "Mo", "Mo", "Mo", "Mo", "Mo", "B", "B", "B", "B", "W", "W", "W", "W", "W", "W", "W", "W", "W", "W", "W", "W", "W", "W", "W", "W", "W", "W", "W", "W", "W", "W", "W", "W", "W", "W", "W", "W", "W", "W", "W", "W", "W", "W", "W", "W"], "positions_angstrom": [[-1.922, 4.487, 13.338], [3.75, 4.591, 13.251], [0.835, 9.223, 13.301], [1.047, 3.796, 13.227], [1.776, 6.5, 13.262], [-3.728, 6.48, 13.346], [-0.846, 1.9, 13.232], [-0.947, 7.228, 13.358], [2.749, 8.278, 12.082], [-2.728, 8.276, 12.158], [0.008, 0.004, 12.079], [-0.045, 5.534, 12.107], [0.931, 7.352, 10.912], [0.96, 1.835, 10.922], [3.7, 6.459, 10.924], [-1.841, 6.462, 10.917], [-0.933, 3.711, 10.913], [-0.942, 9.219, 10.921], [-3.702, 4.592, 10.936], [1.832, 4.603, 10.884], [-2.764, 2.764, 9.789], [2.769, 2.765, 9.742], [0.004, 0.001, 9.79], [-0.009, 5.532, 9.75], [-1.828, 4.593, 8.545], [3.703, 4.593, 8.545], [0.938, 9.233, 8.545], [0.938, 3.702, 8.545], [1.828, 6.468, 8.545], [-3.702, 6.468, 8.545], [-0.938, 1.828, 8.545], [-0.938, 7.358, 8.545], [-5.53, 5.53, 7.391], [0.0, 5.53, 7.391], [-2.765, 2.765, 7.383], [-2.765, 8.295, 7.383], [0.929, 7.368, 6.202], [0.929, 1.838, 6.202], [3.692, 6.459, 6.202], [-1.838, 6.459, 6.202], [-0.929, 3.692, 6.202], [-0.929, 9.222, 6.202], [-3.692, 4.601, 6.202], [1.838, 4.601, 6.202], [-2.765, 2.765, 5.5], [-2.765, 8.295, 5.5], [-5.53, 5.53, 5.506], [0.0, 5.53, 5.506], [1.278, 13.859, 15.611], [0.039, 11.426, 15.568], [4.39, 14.538, 15.658], [-0.502, 15.774, 15.584], [-1.831, 13.285, 15.623], [2.51, 16.34, 15.632], [3.186, 12.084, 15.66], [-3.59, 15.188, 15.64], [0.7, 18.248, 15.662], [2.832, 14.222, 17.917], [1.602, 11.764, 17.886], [0.381, 9.316, 17.903], [0.989, 16.062, 17.886], [-0.246, 13.6, 17.877], [-1.465, 11.153, 17.89], [-0.849, 17.914, 17.904], [-2.071, 15.463, 17.886], [-3.309, 13.0, 17.902], [1.299, 13.917, 20.164], [0.07, 11.459, 20.164], [4.371, 14.532, 20.164], [-0.544, 15.76, 20.164], [-1.773, 13.303, 20.164], [2.528, 16.375, 20.164], [3.142, 12.074, 20.164], [-3.617, 15.146, 20.164], [0.685, 18.218, 20.164], [2.835, 14.224, 22.399], [1.606, 11.766, 22.399], [0.377, 9.309, 22.399], [0.992, 16.068, 22.399], [-0.237, 13.61, 22.399], [-1.466, 11.152, 22.399], [-0.852, 17.911, 22.399], [-2.08, 15.453, 22.399], [-3.309, 12.995, 22.399]]}, "run_times": ["search of a film's placings with PET-MAD (84 atoms): 39 s on 16 vCPUs (Intel Xeon).", "r²SCAN+rVV10 relaxation of a slab, 5 runs (36 to 84 atoms): 33 to 246 s each on 16 vCPUs (AMD EPYC)."]}